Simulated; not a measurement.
{"formula": "Rh2SnP", "space_group": "Pmmn", "property": "relaxed structure and formation energy", "method": {"name": "r²SCAN", "program": "dft", "known_error": "On compounds other than oxides and halides in our tests, it missed measured formation enthalpies by 0.06 eV per atom and volumes by 1.6% on average. Its competing phases and elements may have used any of our builds. Put on one zero, their energies agreed within 0.13 meV per atom in nine of ten, but about one magnetic run in fifty ended in another state."}, "notes": ["A learned potential took the relaxation's first steps, and DFT finished it. No distortion of lower symmetry was looked for, except any that an order of spins or orbitals brings, so the crystal may be unstable against one.", "The values with spin–orbit coupling rest on a further run, with no atom moved. All the others leave it out.", "The hull is built from a list of measured and predicted phases of these elements, in the same method. Most of those were relaxed by a learned potential and then loosely by DFT, which in a few left the potential's cell as it was.", "In our tests the cohesive energies of 22 transition metals missed by 0.4 eV per atom on average, and a compound carries its elements' errors in proportion.", "The states at the Fermi level are averaged over about 0.1 eV.", "The formation energy is relative to fcc Rh, grey Sn and black P (measured enthalpies usually start from red P or else from white P, which lies higher).", "r²SCAN puts grey tin, the reference for Sn, about 0.1 eV per atom too far below white tin, the metal (against the real difference in Mehl et al., arXiv:2010.07168). So a metal's formation energy can be about 0.1 eV too high for each Sn atom, as our fit to measured intermetallics also finds, with a wide scatter. That changes its energy above the hull only where elemental Sn is a competing phase."], "values": {"formation_energy_eV_per_atom": -0.67, "energy_above_hull_meV_per_atom": 29, "cohesive_energy_eV_per_atom": 5.05, "band_gap_eV": 0.0, "states_at_fermi_level_per_eV_per_atom": 0.43, "unenhanced_sommerfeld_coefficient_mJ_per_K2_per_mol_of_atoms": 1.01, "density_g_per_cm3": 9.0, "volume_Å3_per_atom": 16.41, "magnetic_order": "none", "formation_energy_with_spin_orbit_eV_per_atom": -0.665, "band_gap_with_spin_orbit_eV": 0.0, "states_at_fermi_level_with_spin_orbit_per_eV_per_atom": 0.43, "dimensions_of_bonding": 3, "is_polar": false, "nearest_neighbours_Å": {"Rh–P": 2.32, "Rh–Sn": 2.77}, "neighbours": {"Rh": "3 P (1 at 2.32 and 2 at 2.37 Å), 4 Rh (1 at 2.74, 1 at 2.86 and 2 at 3.04 Å) and 3 Sn (2 at 2.77 and 1 at 2.81 Å)", "Sn": "6 Rh (4 at 2.77 and 2 at 2.81 Å) and 4 Sn at 3.48 Å", "P": "6 Rh (2 at 2.32 and 4 at 2.37 Å) [distorted PRh₆ trigonal prism]"}, "lowest_mixture_of_other_formulas": [{"formula": "Rh2P", "space_group": "Fm-3m", "share_of_atoms": 0.5, "formation_energy_eV_per_atom": -0.844, "structure_is_from": "the Materials Project"}, {"formula": "RhSn2", "space_group": "Fm-3m", "share_of_atoms": 0.375, "formation_energy_eV_per_atom": -0.407, "structure_is_by_analogy": true}, {"formula": "RhP2", "space_group": "P2_1/c", "share_of_atoms": 0.125, "formation_energy_eV_per_atom": -0.741, "structure_is_from": "the Materials Project"}], "energy_above_that_mixture_meV_per_atom": -2}, "structure": {"origin_choice": 2, "cell": {"a": 3.681, "b": 5.593, "c": 6.374}, "sites": [["Rh", "4e", 0.25, 0.0054, 0.19], ["Sn", "2a", 0.25, 0.25, 0.5741], ["P", "2b", 0.25, 0.75, 0.9025]], "relaxed_in": "r²SCAN", "before_relaxation": {"source": "a calculated one from the Open Quantum Materials Database", "space_group": "Pmmn", "origin_choice": 2, "cell": {"a": 3.699, "b": 5.66, "c": 6.431}, "sites": [["Rh", "4e", 0.25, 0.0051, 0.1884], ["Sn", "2a", 0.25, 0.25, 0.5728], ["P", "2b", 0.25, 0.75, 0.9013]]}}, "notes_on_the_results": {"notes": ["Through its 3 P, Rh shares edges with 3 Rh, and corners with 9 Rh (Rh–P–Rh 76 to 151°). That count leaves out Sn.", "The crystal lies 29 meV per atom above another structure of this formula, one from Alexandria in space group P2_1/c. That structure has a formation energy of −0.699 eV per atom and 15.9 Å³ per atom, and is listed with 16 atoms in its primitive cell. On its own mesh of k-points, that structure's gap is zero in r²SCAN.", "No lower state came from starting with parallel spins."]}, "run_times": {"relaxation_and_ground_state": ["The learned potential PET-MAD, first guess at the structure, which DFT may not use (8 atoms): 12 s on 4 vCPUs (AMD EPYC).", "r²SCAN single point, 5 runs (8 atoms): from 9 s (72 k-points, spin-polarised) to 21 s (672 k-points) on 4 vCPUs, summing to 73 s.", "r²SCAN relaxation, 2 runs (8 atoms): 5 s (280 k-points, 5 steps) and 12 s (672 k-points, 6 steps) on 16 vCPUs (AMD EPYC).", "r²SCAN single point with band energies (8 atoms, 324 k-points, bands at 300 k-points): 7 s on 16 vCPUs (Intel Xeon).", "r²SCAN single point with density of states (8 atoms, 192 k-points, 1,536-point k-mesh for the density of states): 7 s on 16 vCPUs (AMD EPYC).", "r²SCAN+SOC single point with density of states (8 atoms, 192 k-points, 1,536-point k-mesh for the density of states): 26 s on 16 vCPUs (AMD EPYC).", "Together these used 21 vCPU-minutes."]}}